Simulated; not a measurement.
{"material": "TiIr₃ on c-BN(001)", "family": "contacts to nitride semiconductors", "design": {"semiconductor": "c-BN", "face": "(001)", "contact": "TiIr3"}, "name": "TiIr₃ on c-BN(001)", "semiconductor": "c-BN", "semiconductor_face": "(001)", "contact": "TiIr3", "contact_structure": "relaxed from COD 1523588", "contact_space_group": "Pm-3m", "spin": "none, so any magnetic order is left out", "terminating_element": null, "segregated_element": null, "method": "Periodic cells of alternating semiconductor and contact, each with two interfaces and its own orientation of the contact, which takes the strain. The learned potential PET-MAD chose each cell's endings and arrangement. Our DFT code then relaxed all but the semiconductor's middle in r²SCAN (PAW, 480 eV). A barrier joins r²SCAN's Fermi level to the bulk's HSE06 band edges through the electrostatic potential in that middle, with spin–orbit coupling in the valence edge. It and the interface energy are means of the cell's two interfaces. The interface energy is against the bulk semiconductor and the strained contact, whose strain energy is the learned potential's, at the chemical potentials given, which are in the middle of any range that is left free, and against the pure element for any added atoms. That with no reservoir has each cell at the potentials that favour it least, of those that the two crystals allow. A relaxation has settled once its forces are under 0.12 eV/Å and the next step promises under 0.03 eV, or once they are under 0.35 eV/Å and two steps have gained under 0.03 eV.", "check_against_measurements": {"summary": "This method failed its comparison with measurements on such contacts. Against published electron barriers of 13 contacts on GaN and AlN, it was 1.16 eV off (root mean square), though studies of n-type and p-type layers differ by more than that among themselves. Within one study, the difference between two contacts was 1.00 eV off, which is worse than the 0.42 eV of predicting none. AlGaN₂, BN, most compounds and interface energies are unchecked. That comparison came before the search was made to favour stoichiometric faces, and a rerun of most of its cases was still worse than predicting none. The calculated gaps of GaN and AlN are 3.15 and 5.61 eV, against a measured 3.43 (Liu et al., MRS Proceedings) and 6.02 (Physical Review B 82, 075208, 2010). So these values are this method's, and aren't known to be a real contact's.", "properties": {}}, "notes": ["every interface is clean and at 0 K; the search lets the outer 3 to 4 Å of each crystal mix, which for a reactive metal can take up most or all of the contact, as that may be only 11 Å thick", "the search is short and can miss the lowest arrangement, and the barriers have no image lowering or band bending", "the k-mesh is shifted to leave out the zone's centre, so states at a band's very edge aren't sampled; a negative barrier means that the Fermi level lies in the band, and its size is rough", "VASP supplied the band edges' small steps from the k-mesh to the true extrema, and the spin–orbit shift", "in choosing the cells, any more or less N than a stoichiometric face has was priced at whichever end of the semiconductor's range of chemical potentials favours it least"], "electron_barrier_eV": 3.78, "hole_barrier_eV": 2.0, "hse06_band_gap_eV": 5.78, "interface_energy_J_per_m2": 3.81, "interface_energy_with_no_reservoir_J_per_m2": 4.8, "values_are": "means over the cells", "cells_without_a_result": 0, "barrier_standard_error_eV": 0.22, "barrier_standard_error_is": "from these cells' scatter", "chemical_potentials_against_the_elements_eV": {"B": -1.32, "N": -1.32, "Ti": -1.57, "Ir": -0.52}, "cells": [{"contact_face": "(110)", "contact_strains_percent": [-0.5, -6.2], "area_angstrom2": 39.2, "formula": "B54Ir23N54Ti10", "electron_barrier_eV": 4.01, "hole_barrier_eV": 1.77, "interface_energy_J_per_m2": 3.72, "rough_electron_barriers_at_the_semiconductors_upper_and_lower_faces_from_the_field_in_its_middle_eV": [3.89, 4.13], "k_mesh": [6, 4, 1], "largest_force_eV_per_angstrom": 0.337, "relaxation_settled": true, "thickest_mixed_layer_angstrom": 0.0, "contact_atoms": 33, "contact_atoms_over_3.6_angstrom_from_the_semiconductors": 19, "structure_from_the_learned_potential": {"lattice_angstrom": [[5.11, 0.0, 0.0], [0.0, 7.665, 0.0], [2.475, 1.033, 28.509]], "species": ["Ti", "Ti", "Ir", "Ir", "Ir", "Ir", "Ir", "Ir", "Ir", "Ti", "Ti", "B", "B", "B", "N", "N", "N", "N", "N", "N", "B", "B", "B", "B", "B", "B", "N", "N", "N", "N", "N", "N", "B", "B", "B", "B", "B", "B", "N", "N", "N", "N", "N", "N", "B", "B", "B", "B", "B", "B", "N", "N", "N", "N", "N", "N", "B", "B", "B", "B", "B", "B", "N", "N", "N", "N", "N", "N", "B", "B", "B", "B", "B", "B", "N", "N", "N", "N", "N", "N", "B", "B", "B", "B", "B", "B", "N", "N", "N", "N", "N", "N", "B", "B", "B", "B", "B", "B", "N", "N", "N", "N", "N", "N", "B", "B", "B", "B", "B", "B", "N", "N", "N", "N", "N", "N", "B", "B", "B", "Ti", "Ti", "Ir", "Ir", "Ir", "Ir", "Ir", "Ir", "Ti", "Ti", "Ir", "Ir", "Ir", "Ir", "Ti", "Ti", "Ir", "Ir", "Ir", "Ir", "Ir", "Ir"], "cartesian_positions_angstrom": [[2.547, 2.974, -10.648], [2.542, 6.571, -10.624], [-0.006, 6.627, -10.556], [-0.011, 2.89, -10.541], [3.774, 0.916, -9.294], [1.329, 0.936, -9.331], [3.842, 4.849, -8.956], [1.263, 4.856, -8.945], [2.549, 2.739, -7.897], [5.136, 7.286, -7.817], [-0.002, 2.601, -7.799], [2.575, 0.128, -7.339], [2.554, 5.134, -7.224], [-0.004, 5.015, -7.15], [2.551, 6.449, -6.434], [2.558, 1.257, -6.362], [5.116, 1.217, -6.352], [2.555, 3.964, -6.251], [-0.0, 3.855, -6.232], [-0.004, 6.246, -6.22], [1.264, 1.273, -5.472], [3.856, 1.272, -5.475], [1.276, 6.379, -5.397], [3.831, 6.379, -5.397], [3.828, 3.844, -5.384], [1.283, 3.844, -5.381], [1.281, 7.659, -4.518], [3.828, 7.659, -4.52], [3.826, 2.551, -4.522], [1.282, 2.552, -4.518], [3.812, 5.119, -4.48], [1.294, 5.119, -4.478], [2.556, 0.002, -3.617], [2.556, 2.544, -3.62], [2.555, 5.11, -3.581], [5.11, 0.002, -3.62], [5.108, 2.554, -3.624], [5.109, 5.117, -3.591], [2.555, 1.278, -2.71], [2.555, 3.832, -2.71], [2.555, 6.387, -2.71], [5.11, 1.278, -2.71], [5.11, 3.832, -2.71], [5.11, 6.387, -2.71], [3.832, 6.387, -1.807], [3.832, 1.278, -1.807], [3.832, 3.832, -1.807], [1.278, 6.387, -1.807], [1.278, 1.278, -1.807], [1.278, 3.832, -1.807], [3.832, 7.665, -0.903], [3.832, 2.555, -0.903], [3.832, 5.11, -0.903], [1.278, 7.665, -0.903], [1.278, 2.555, -0.903], [1.278, 5.11, -0.903], [0.0, 5.11, 0.0], [0.0, 0.0, 0.0], [0.0, 2.555, 0.0], [2.555, 5.11, 0.0], [2.555, 0.0, 0.0], [2.555, 2.555, 0.0], [0.0, 6.387, 0.903], [0.0, 1.278, 0.903], [0.0, 3.832, 0.903], [2.555, 6.387, 0.903], [2.555, 1.278, 0.903], [2.555, 3.832, 0.903], [1.278, 3.832, 1.807], [1.278, 6.387, 1.807], [1.278, 1.278, 1.807], [3.832, 3.832, 1.807], [3.832, 6.387, 1.807], [3.832, 1.278, 1.807], [1.278, 5.11, 2.71], [1.278, 7.665, 2.71], [1.278, 2.555, 2.71], [3.832, 5.11, 2.71], [3.832, 7.665, 2.71], [3.832, 2.555, 2.71], [2.556, 2.557, 3.607], [2.556, 5.11, 3.608], [2.555, -0.001, 3.608], [0.0, 2.556, 3.61], [0.001, 5.109, 3.607], [0.001, 0.0, 3.609], [5.114, 6.382, 4.508], [2.556, 6.384, 4.508], [5.109, 1.28, 4.516], [5.113, 3.834, 4.515], [2.557, 3.832, 4.512], [2.555, 1.282, 4.511], [3.835, 6.39, 5.4], [1.282, 6.379, 5.401], [3.831, 1.283, 5.411], [1.28, 1.283, 5.411], [1.282, 3.83, 5.412], [3.835, 3.83, 5.411], [3.83, 0.0, 6.295], [1.279, 7.648, 6.288], [3.838, 5.12, 6.308], [3.829, 2.556, 6.318], [1.278, 2.566, 6.32], [1.284, 5.107, 6.319], [0.006, 0.003, 7.192], [2.547, 0.006, 7.193], [0.022, 5.097, 7.214], [2.55, 5.104, 7.22], [5.106, 2.546, 7.238], [2.558, 2.554, 7.24], [0.023, 1.25, 8.083], [2.508, 1.257, 8.084], [5.083, 6.396, 8.107], [5.087, 3.853, 8.125], [2.599, 6.415, 8.122], [2.6, 3.855, 8.136], [3.846, 6.2, 8.873], [1.259, 1.194, 8.916], [3.854, 3.821, 8.971], [3.778, 0.722, 9.634], [1.303, 4.087, 9.727], [1.249, 6.699, 9.832], [3.854, 2.777, 10.741], [3.807, 5.685, 10.822], [1.26, 1.844, 10.909], [2.518, 7.63, 12.258], [2.394, 3.954, 12.421], [5.07, 7.595, 12.409], [5.088, 3.966, 12.555], [1.249, 5.838, 13.872], [1.201, 1.917, 13.73], [3.768, 5.797, 13.776], [3.742, 1.951, 13.663], [2.48, 0.117, 15.14], [2.475, 3.812, 15.144], [5.018, 0.085, 15.154], [5.032, 3.856, 15.153], [3.732, 5.789, 16.511], [3.744, 1.974, 16.526], [1.198, 5.8, 16.525], [1.195, 1.965, 16.559]]}, "structure_relaxed_in_r2scan": {"lattice_angstrom": [[5.11, 0.0, 0.0], [0.0, 7.665, 0.0], [2.513, 1.058, 28.509]], "species": ["Ti", "Ti", "Ir", "Ir", "Ir", "Ir", "Ir", "Ir", "Ir", "Ti", "Ti", "B", "B", "B", "N", "N", "N", "N", "N", "N", "B", "B", "B", "B", "B", "B", "N", "N", "N", "N", "N", "N", "B", "B", "B", "B", "B", "B", "N", "N", "N", "N", "N", "N", "B", "B", "B", "B", "B", "B", "N", "N", "N", "N", "N", "N", "B", "B", "B", "B", "B", "B", "N", "N", "N", "N", "N", "N", "B", "B", "B", "B", "B", "B", "N", "N", "N", "N", "N", "N", "B", "B", "B", "B", "B", "B", "N", "N", "N", "N", "N", "N", "B", "B", "B", "B", "B", "B", "N", "N", "N", "N", "N", "N", "B", "B", "B", "B", "B", "B", "N", "N", "N", "N", "N", "N", "B", "B", "B", "Ti", "Ti", "Ir", "Ir", "Ir", "Ir", "Ir", "Ir", "Ti", "Ti", "Ir", "Ir", "Ir", "Ir", "Ti", "Ti", "Ir", "Ir", "Ir", "Ir", "Ir", "Ir"], "cartesian_positions_angstrom": [[2.551, 2.948, -10.553], [2.549, 6.586, -10.693], [0.0, 6.593, -10.528], [-0.003, 2.883, -10.54], [3.782, 0.876, -9.296], [1.326, 0.895, -9.324], [3.824, 4.856, -8.978], [1.275, 4.851, -8.962], [2.553, 2.716, -7.847], [5.13, 7.284, -7.794], [-0.005, 2.599, -7.811], [2.561, 0.125, -7.343], [2.555, 5.143, -7.222], [-0.003, 5.011, -7.151], [2.55, 6.443, -6.434], [2.554, 1.242, -6.367], [5.115, 1.212, -6.358], [2.555, 3.975, -6.265], [0.0, 3.845, -6.243], [-0.004, 6.237, -6.22], [1.258, 1.268, -5.476], [3.854, 1.267, -5.484], [1.274, 6.383, -5.397], [3.83, 6.386, -5.402], [3.829, 3.836, -5.388], [1.28, 3.839, -5.385], [1.275, 7.662, -4.524], [3.825, 7.664, -4.532], [3.827, 2.539, -4.535], [1.281, 2.543, -4.53], [3.813, 5.116, -4.492], [1.294, 5.116, -4.482], [2.553, 0.002, -3.619], [2.555, 2.546, -3.624], [2.558, 5.109, -3.59], [5.102, 0.001, -3.619], [5.107, 2.552, -3.625], [5.105, 5.119, -3.599], [2.555, 1.278, -2.71], [2.555, 3.832, -2.71], [2.555, 6.387, -2.71], [5.11, 1.278, -2.71], [5.11, 3.832, -2.71], [5.11, 6.387, -2.71], [3.832, 6.387, -1.807], [3.832, 1.278, -1.807], [3.832, 3.832, -1.807], [1.278, 6.387, -1.807], [1.278, 1.278, -1.807], [1.278, 3.832, -1.807], [3.832, 7.665, -0.903], [3.832, 2.555, -0.903], [3.832, 5.11, -0.903], [1.278, 7.665, -0.903], [1.278, 2.555, -0.903], [1.278, 5.11, -0.903], [0.0, 5.11, 0.0], [0.0, 0.0, 0.0], [0.0, 2.555, 0.0], [2.555, 5.11, 0.0], [2.555, 0.0, 0.0], [2.555, 2.555, 0.0], [0.0, 6.387, 0.903], [0.0, 1.278, 0.903], [0.0, 3.832, 0.903], [2.555, 6.387, 0.903], [2.555, 1.278, 0.903], [2.555, 3.832, 0.903], [1.278, 3.832, 1.807], [1.278, 6.387, 1.807], [1.278, 1.278, 1.807], [3.832, 3.832, 1.807], [3.832, 6.387, 1.807], [3.832, 1.278, 1.807], [1.278, 5.11, 2.71], [1.278, 7.665, 2.71], [1.278, 2.555, 2.71], [3.832, 5.11, 2.71], [3.832, 7.665, 2.71], [3.832, 2.555, 2.71], [2.555, 2.558, 3.61], [2.555, 5.107, 3.61], [2.554, 0.0, 3.61], [0.0, 2.561, 3.611], [-0.0, 5.108, 3.609], [0.001, 0.001, 3.609], [5.11, 6.384, 4.509], [2.554, 6.384, 4.509], [5.112, 1.283, 4.51], [5.111, 3.835, 4.522], [2.556, 3.832, 4.52], [2.557, 1.282, 4.511], [3.832, 6.392, 5.407], [1.277, 6.391, 5.408], [3.834, 1.284, 5.41], [1.279, 1.282, 5.412], [1.28, 3.822, 5.422], [3.833, 3.826, 5.424], [3.827, 0.006, 6.305], [1.273, 7.656, 6.306], [3.833, 5.12, 6.313], [3.834, 2.548, 6.33], [1.279, 2.558, 6.332], [1.28, 5.111, 6.32], [-0.006, 0.004, 7.2], [2.548, 0.009, 7.202], [0.024, 5.094, 7.218], [2.541, 5.1, 7.221], [5.106, 2.55, 7.248], [2.559, 2.555, 7.243], [0.013, 1.25, 8.095], [2.498, 1.264, 8.091], [5.076, 6.391, 8.12], [5.092, 3.853, 8.132], [2.598, 6.417, 8.135], [2.598, 3.85, 8.129], [3.846, 6.161, 8.86], [1.247, 1.212, 8.925], [3.851, 3.856, 8.975], [3.759, 0.736, 9.61], [1.32, 4.07, 9.711], [1.219, 6.649, 9.825], [3.854, 2.785, 10.743], [3.747, 5.67, 10.814], [1.271, 1.858, 10.91], [2.562, 7.651, 12.204], [2.412, 3.966, 12.428], [5.112, 7.61, 12.325], [5.104, 3.944, 12.571], [1.285, 5.873, 13.814], [1.262, 1.888, 13.753], [3.808, 5.83, 13.726], [3.786, 1.948, 13.634], [2.515, 0.087, 15.228], [2.522, 3.856, 15.117], [5.052, 0.083, 15.15], [5.072, 3.87, 15.15], [3.779, 5.784, 16.506], [3.781, 2.0, 16.518], [1.228, 5.792, 16.527], [1.235, 1.991, 16.534]]}}, {"contact_face": "(100)", "contact_strains_percent": [4.9, 4.9], "area_angstrom2": 32.6, "formula": "B41Ir20N40Ti9", "electron_barrier_eV": 3.56, "hole_barrier_eV": 2.22, "interface_energy_J_per_m2": 3.91, "rough_electron_barriers_at_the_semiconductors_upper_and_lower_faces_from_the_field_in_its_middle_eV": [3.87, 3.25], "k_mesh": [6, 6, 1], "largest_force_eV_per_angstrom": 0.267, "relaxation_settled": true, "thickest_mixed_layer_angstrom": 0.0, "contact_atoms": 29, "contact_atoms_over_3.6_angstrom_from_the_semiconductors": 17, "structure_from_the_learned_potential": {"lattice_angstrom": [[2.555, 5.11, 0.0], [-5.11, 2.555, 0.0], [1.996, 1.755, 28.753]], "species": ["Ir", "Ir", "Ir", "Ir", "Ti", "Ti", "Ir", "Ir", "B", "Ti", "B", "B", "N", "N", "N", "N", "N", "B", "B", "B", "B", "B", "N", "N", "N", "N", "N", "B", "B", "B", "B", "B", "N", "N", "N", "N", "N", "B", "B", "B", "B", "B", "N", "N", "N", "N", "N", "B", "B", "B", "B", "B", "N", "N", "N", "N", "N", "B", "B", "B", "B", "B", "N", "N", "N", "N", "N", "B", "B", "B", "B", "B", "N", "N", "N", "N", "N", "B", "B", "B", "B", "B", "N", "N", "N", "N", "N", "B", "B", "B", "Ti", "Ir", "Ti", "Ir", "Ir", "Ir", "Ir", "Ir", "Ti", "Ti", "Ir", "Ir", "Ir", "Ir", "Ir", "Ir", "Ti", "Ti", "Ir", "Ir"], "cartesian_positions_angstrom": [[-2.553, 2.551, -10.977], [-0.01, 1.283, -11.04], [1.269, 3.833, -10.882], [-1.276, 5.11, -10.816], [-3.421, 4.429, -9.266], [0.859, 5.786, -9.263], [-0.792, 3.118, -9.006], [-1.774, 7.102, -9.01], [-2.557, 2.559, -7.324], [-1.276, 5.104, -7.326], [-0.095, 2.605, -7.153], [-5.016, 2.506, -7.155], [-0.0, 1.278, -6.387], [-2.553, 3.793, -6.358], [-2.559, 1.321, -6.362], [-2.546, 6.46, -6.246], [-0.012, 3.761, -6.245], [-1.31, 1.257, -5.442], [-3.799, 3.854, -5.439], [1.277, 3.834, -5.416], [-1.277, 6.441, -5.379], [-1.278, 3.781, -5.375], [1.269, 5.116, -4.519], [-3.822, 5.107, -4.518], [-1.28, 5.11, -4.51], [-3.823, 2.582, -4.497], [-1.288, 2.527, -4.496], [0.005, 5.109, -3.604], [-2.556, 2.555, -3.59], [-2.559, 5.112, -3.602], [-0.005, 0.008, -3.607], [0.007, 2.548, -3.607], [0.0, 6.387, -2.71], [-2.555, 3.832, -2.71], [-2.555, 6.387, -2.71], [0.0, 1.278, -2.71], [0.0, 3.832, -2.71], [1.278, 3.832, -1.807], [-1.278, 1.278, -1.807], [-1.278, 3.832, -1.807], [-1.278, 6.387, -1.807], [-3.832, 3.832, -1.807], [1.278, 5.11, -0.903], [-1.278, 2.555, -0.903], [-1.278, 5.11, -0.903], [-3.832, 2.555, -0.903], [-3.832, 5.11, -0.903], [-2.555, 5.11, 0.0], [0.0, 0.0, 0.0], [0.0, 2.555, 0.0], [0.0, 5.11, 0.0], [-2.555, 2.555, 0.0], [-2.555, 6.387, 0.903], [0.0, 1.278, 0.903], [0.0, 3.832, 0.903], [0.0, 6.387, 0.903], [-2.555, 3.832, 0.903], [-1.278, 3.832, 1.807], [-1.278, 6.387, 1.807], [-3.832, 3.832, 1.807], [1.278, 3.832, 1.807], [-1.278, 1.278, 1.807], [-1.278, 5.11, 2.71], [-3.832, 2.555, 2.71], [-3.832, 5.11, 2.71], [1.278, 5.11, 2.71], [-1.278, 2.555, 2.71], [-0.004, 2.559, 3.613], [0.006, 5.109, 3.618], [-2.555, 2.556, 3.614], [-2.552, 5.113, 3.604], [-0.001, -0.002, 3.603], [-2.558, 6.386, 4.497], [-0.0, 1.28, 4.504], [0.005, 6.378, 4.514], [-2.548, 3.84, 4.512], [0.002, 3.836, 4.53], [-3.84, 3.874, 5.373], [-1.275, 6.341, 5.393], [-1.282, 1.286, 5.432], [1.265, 3.814, 5.441], [-1.24, 3.848, 5.464], [-3.789, 2.534, 6.278], [1.363, 5.102, 6.284], [-1.286, 2.542, 6.316], [1.272, 2.539, 6.325], [-1.336, 5.155, 6.346], [-5.05, 2.572, 6.992], [-2.519, 2.704, 7.068], [-2.585, 4.906, 7.083], [-0.01, 2.561, 8.159], [1.393, 4.979, 8.527], [-1.093, 6.077, 8.628], [-2.523, 3.69, 8.803], [-1.796, 1.705, 10.414], [-0.511, 4.267, 10.388], [-3.192, 5.679, 10.358], [-4.473, 3.051, 10.39], [0.186, 2.379, 12.308], [-1.309, 6.245, 12.212], [1.343, 4.907, 12.31], [-2.495, 3.7, 12.197], [-0.59, 4.314, 14.102], [-4.378, 3.024, 14.116], [-3.105, 5.579, 14.183], [-1.862, 1.771, 14.042], [-0.079, 2.359, 15.9], [-1.047, 6.264, 15.928], [1.351, 5.001, 15.952], [-2.481, 3.61, 15.978]]}, "structure_relaxed_in_r2scan": {"lattice_angstrom": [[2.555, 5.11, 0.0], [-5.11, 2.555, 0.0], [1.994, 1.751, 28.581]], "species": ["Ir", "Ir", "Ir", "Ir", "Ti", "Ti", "Ir", "Ir", "B", "Ti", "B", "B", "N", "N", "N", "N", "N", "B", "B", "B", "B", "B", "N", "N", "N", "N", "N", "B", "B", "B", "B", "B", "N", "N", "N", "N", "N", "B", "B", "B", "B", "B", "N", "N", "N", "N", "N", "B", "B", "B", "B", "B", "N", "N", "N", "N", "N", "B", "B", "B", "B", "B", "N", "N", "N", "N", "N", "B", "B", "B", "B", "B", "N", "N", "N", "N", "N", "B", "B", "B", "B", "B", "N", "N", "N", "N", "N", "B", "B", "B", "Ti", "Ir", "Ti", "Ir", "Ir", "Ir", "Ir", "Ir", "Ti", "Ti", "Ir", "Ir", "Ir", "Ir", "Ir", "Ir", "Ti", "Ti", "Ir", "Ir"], "cartesian_positions_angstrom": [[-2.561, 2.55, -10.91], [-0.009, 1.278, -10.938], [1.264, 3.825, -10.773], [-1.284, 5.102, -10.82], [-3.329, 4.4, -9.258], [0.759, 5.808, -9.261], [-0.754, 3.152, -9.012], [-1.826, 7.056, -9.023], [-2.546, 2.559, -7.296], [-1.281, 5.114, -7.293], [-0.107, 2.607, -7.169], [-5.006, 2.503, -7.173], [0.002, 1.278, -6.392], [-2.564, 3.788, -6.372], [-2.545, 1.326, -6.375], [-2.532, 6.46, -6.257], [-0.021, 3.762, -6.259], [-1.303, 1.252, -5.452], [-3.806, 3.856, -5.45], [1.278, 3.833, -5.432], [-1.28, 6.45, -5.375], [-1.272, 3.773, -5.375], [1.271, 5.114, -4.524], [-3.824, 5.106, -4.524], [-1.277, 5.111, -4.519], [-3.823, 2.584, -4.498], [-1.286, 2.526, -4.501], [0.002, 5.11, -3.616], [-2.554, 2.555, -3.6], [-2.555, 5.11, -3.616], [-0.003, 0.009, -3.613], [0.004, 2.546, -3.614], [0.0, 6.387, -2.71], [-2.555, 3.832, -2.71], [-2.555, 6.387, -2.71], [0.0, 1.278, -2.71], [0.0, 3.832, -2.71], [1.278, 3.832, -1.807], [-1.278, 1.278, -1.807], [-1.278, 3.832, -1.807], [-1.278, 6.387, -1.807], [-3.832, 3.832, -1.807], [1.278, 5.11, -0.903], [-1.278, 2.555, -0.903], [-1.278, 5.11, -0.903], [-3.832, 2.555, -0.903], [-3.832, 5.11, -0.903], [-2.555, 5.11, 0.0], [0.0, 0.0, 0.0], [0.0, 2.555, 0.0], [0.0, 5.11, 0.0], [-2.555, 2.555, 0.0], [-2.555, 6.387, 0.903], [0.0, 1.278, 0.903], [0.0, 3.832, 0.903], [0.0, 6.387, 0.903], [-2.555, 3.832, 0.903], [-1.278, 3.832, 1.807], [-1.278, 6.387, 1.807], [-3.832, 3.832, 1.807], [1.278, 3.832, 1.807], [-1.278, 1.278, 1.807], [-1.278, 5.11, 2.71], [-3.832, 2.555, 2.71], [-3.832, 5.11, 2.71], [1.278, 5.11, 2.71], [-1.278, 2.555, 2.71], [-0.005, 2.565, 3.619], [0.004, 5.109, 3.622], [-2.553, 2.556, 3.62], [-2.552, 5.107, 3.609], [-0.003, -0.01, 3.611], [-2.558, 6.378, 4.502], [-0.007, 1.281, 4.503], [0.006, 6.376, 4.518], [-2.553, 3.838, 4.517], [0.001, 3.841, 4.541], [-3.848, 3.871, 5.376], [-1.275, 6.345, 5.393], [-1.281, 1.283, 5.446], [1.266, 3.813, 5.444], [-1.245, 3.854, 5.474], [-3.787, 2.539, 6.273], [1.379, 5.097, 6.303], [-1.303, 2.542, 6.332], [1.271, 2.539, 6.326], [-1.34, 5.163, 6.355], [-5.038, 2.54, 7.001], [-2.526, 2.715, 7.068], [-2.594, 4.946, 7.083], [0.009, 2.587, 8.136], [1.434, 4.931, 8.533], [-1.123, 6.066, 8.654], [-2.527, 3.684, 8.808], [-1.745, 1.7, 10.313], [-0.505, 4.251, 10.342], [-3.161, 5.659, 10.353], [-4.451, 3.037, 10.388], [0.082, 2.371, 12.209], [-1.211, 6.229, 12.124], [1.314, 4.933, 12.247], [-2.485, 3.664, 12.176], [-0.585, 4.307, 14.041], [-4.383, 3.016, 14.016], [-3.11, 5.569, 14.024], [-1.859, 1.755, 14.001], [0.026, 2.347, 15.805], [-1.166, 6.255, 15.814], [1.357, 4.957, 15.851], [-2.502, 3.644, 15.873]]}}], "notes_on_the_results": {"notes": ["the search could add or remove atoms at the chemical potentials given, as if from a reservoir, and the interface energy includes what that gained; had the two crystals been their only source, with pure elements left over, the same cells would give 4.80 J/m², or less if those elements reacted in turn"]}, "run_times": ["structure search with the learned potential PET-MAD, 3 runs (104 to 141 atoms): 728 to 881 s each on 16 vCPUs (AMD EPYC, Intel Xeon).", "r²SCAN relaxation in our DFT code, 2 runs (110 to 141 atoms): 200 to 300 s each on 16 vCPUs (AMD EPYC, Intel Xeon).", "r²SCAN single point in our DFT code (141 atoms): 359 s on 16 vCPUs (AMD EPYC).", "r²SCAN single point in our DFT code (110 atoms): 131 s on 16 vCPUs (AMD EPYC)."]}